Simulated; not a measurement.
{"formula": "Co3Ni2", "space_group": "R-3m", "property": "magnetic ground state among collinear orders", "method": {"name": "r²SCAN", "program": "dft", "known_error": "On metals of V to Ni other than oxides and halides in our tests, it told rightly whether a magnet has a net moment or is an antiferromagnet in 82 of 96, made strong magnets' net moments 14% too large on average, and gave moments to 13 of 22 that have no magnetic order. Its competing phases and elements may have used one too. Put on one zero, their energies agreed within 0.13 meV per atom in nine of ten, but about one magnetic run in fifty ended in another state."}, "notes": ["The moments are spins alone, and a site's is that within a sphere whose radius is about 0.4 of its atom's shortest bond.", "A label such as Co1 counts that element's sites, in the structure's order.", "Moments that are too large can reverse the polarisation's sign, as they do in iron.", "r²SCAN puts the magnetic metals Cr, Fe and Co too low in energy beside many of their compounds, so one that has been made can seem unstable, most of all where that element is among its competing phases.", "In our tests r²SCAN made most magnetic metals' net moments too large, a few by over half. A weak moment can be several times too large, and even a large one may not be real."], "caution": "Some of these results are doubtful; see the notes after them.", "values": {"magnetic_order": "ferromagnetic", "kind_of_order_is_decided_in_this_method": true, "net_moment_μB_per_formula_unit": 6.89, "magnetisation_T": 1.51, "site_moments_μB": {"Co1": 1.98, "Co2": 1.93, "Ni": 0.78}, "spin_polarisation_at_fermi_level_percent": -67, "list_of_orders": [{"order": "parallel spins", "energy_meV_per_magnetic_atom": 0}, {"order": "spins opposed in none of the Co2–Co2 pairs at 2.45 Å, none of the Co1–Ni pairs at 2.47 Å and all of the Co2–Ni pairs at 2.49 Å (0.6 μB on Ni)", "energy_meV_per_magnetic_atom": 69}, {"order": "spins opposed in none of the Co2–Co2 pairs at 2.45 Å, all of the Co1–Ni pairs at 2.47 Å and none of the Co2–Ni pairs at 2.49 Å (0.4 μB on Ni)", "energy_meV_per_magnetic_atom": 84}]}, "measured": ["Measured on Ni0.4Co0.6 (alloy, fcc, Fm-3m): saturation magnetisation 1.4 T.", "Measured on Co0.6Ni0.4 (alloy, Fm-3m): saturation moment per atom 1.33 μB."], "structure": {"cell": {"a": 2.459, "c": 30.414}, "sites": [["Co", "3a", 0, 0, 0], ["Co", "6c", 0, 0, 0.1994], ["Ni", "6c", 0, 0, 0.4]], "relaxed_in": "r²SCAN", "starting_structure": "a calculated one from the Alexandria database"}, "ground_state": {"method": "r²SCAN", "program": "dft", "energy_above_hull_meV_per_atom": 37}, "notes_on_the_results": {"notes": ["By their coarse meshes of k-points, the list's energies can be several meV off.", "The polarisation is averaged over about 0.1 eV, and is negative since it favours the minority spin.", "Another structure of this formula, one built by analogy with a form of Fe₃Ni₂, in space group P4/mmm, lies 17 meV per atom below the crystal.", "This is the lowest state found from 18 collinear starts. The list's distances and energies, per Co or Ni atom, are from rougher runs with fewer k-points, on the structure relaxed from parallel spins. With the two compared states relaxed and with the full k-points, the best other state lies 66 meV per Co or Ni atom higher. The list leaves out further states, from +87 up."]}}